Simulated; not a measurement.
{"formula": "ZnS", "space_group": "P3m1", "property": "lattice thermal conductivity", "of": {"temperature_K": 300}, "method": {"name": "the phonons' Boltzmann equation with three-phonon, four-phonon and isotope scattering, and wave-like tunnelling between branches, on forces from r²SCAN", "program": "The DFT code, phono3py 4.13 and FourPhonon 1.3, with our own scripts for the force constants", "known_error": "In our test of r²SCAN near 300 K on 44 crystals that are bonded in three dimensions, it lay typically 13% above single crystals' measured values and 50% above polycrystals', and one in ten was off by a factor of 2."}, "notes": ["The conductivity is a mean over directions, for the perfect lattice as it is at 0 K, whether or not that survives to this temperature.", "The force constants were fitted to the forces in 50 randomly displaced supercells, with Born charges found by perturbation theory with r²SCAN.", "The strongest bonds set the cubic forces' share, which says little of a loosely held atom.", "The carriers' medians are weighted by the heat that each mode carries, and that of the free path needn't be the product of the other two. These medians follow whichever modes still carry the heat, so more scattering can raise them.", "Branches are counted from the lowest at each wavevector.", "The phonons' mesh has 243 wavevectors, and a listed mode's share of the heat is that of all its equivalent wavevectors together. The modes nearest Γ also stand for the longer waves that the mesh misses, so their shares, and those of the lowest frequencies, depend on the mesh. The four-phonon rates are sampled at random, so the lifetime and share of a mode that is scattered mostly that way can be far off.", "Tunnelling between branches is in the conductivity, and is left out of the shares of the heat and of the medians.", "Wavevectors q are in the reciprocal axes of the conventional cell.", "The remaining notes are on the crystal's structure and ground state.", "The gap in r²SCAN is typically 20 to 30% too narrow, by our tests."], "caution": "Some of these results are doubtful; see the notes after them.", "structure": {"cell": {"a": 3.81, "c": 43.598}, "sites": [["Zn", "1a", 0, 0, 0], ["Zn", "1a", 0, 0, 0.143], ["Zn", "1a", 0, 0, 0.3572], ["Zn", "1a", 0, 0, 0.5714], ["Zn", "1a", 0, 0, 0.7143], ["Zn", "1b", "1/3", "2/3", 0.0715], ["Zn", "1b", "1/3", "2/3", 0.2857], ["Zn", "1b", "1/3", "2/3", 0.4287], ["Zn", "1b", "1/3", "2/3", 0.6428], ["Zn", "1b", "1/3", "2/3", 0.8572], ["Zn", "1c", "2/3", "1/3", 0.2143], ["Zn", "1c", "2/3", "1/3", 0.5], ["Zn", "1c", "2/3", "1/3", 0.7857], ["Zn", "1c", "2/3", "1/3", 0.9286], ["S", "1a", 0, 0, 0.0535], ["S", "1a", 0, 0, 0.1965], ["S", "1a", 0, 0, 0.4108], ["S", "1a", 0, 0, 0.6249], ["S", "1a", 0, 0, 0.7678], ["S", "1b", "1/3", "2/3", 0.1251], ["S", "1b", "1/3", "2/3", 0.3392], ["S", "1b", "1/3", "2/3", 0.4822], ["S", "1b", "1/3", "2/3", 0.6965], ["S", "1b", "1/3", "2/3", 0.9108], ["S", "1c", "2/3", "1/3", 0.2679], ["S", "1c", "2/3", "1/3", 0.5535], ["S", "1c", "2/3", "1/3", 0.8392], ["S", "1c", "2/3", "1/3", 0.9822]], "relaxed_in": "r²SCAN", "starting_structure": "a calculated one from the Materials Project"}, "values": {"conductivity_W_per_m_K": 25, "conductivity_by_axis_W_per_m_K": null, "isotopically_pure_conductivity_W_per_m_K": 28, "conductivity_in_100_nm_grains_W_per_m_K": 9.1, "frequency_below_which_heat_is_carried_in_100_nm_grains_cm-1": {"50%": 74, "90%": 141}, "percent_of_heat_by_the_lowest_three_branches_in_100_nm_grains": 16, "lattice_thermal_diffusivity_mm2_per_s": 13, "isochoric_heat_capacity_MJ_per_m3_K": 1.91, "heat_carriers": {"median_free_path_nm": 260, "median_speed_km_per_s": 2.5, "median_lifetime_ps": 94, "percent_of_heat_capacity_that_carries_half_the_heat": 1.1}, "frequency_below_which_heat_is_carried_cm-1": {"50%": 61, "90%": 112}, "percent_of_heat_by_frequency_cm-1": {"0 to 40": 29, "40 to 60": 18, "60 to 80": 34, "80 to 100": 7, "100 to 120": 4, "120 to 140": 4, "over 140": 4}, "percent_of_heat_by_branch": {"1": 9, "2": 10, "3": 7, "4": 7, "5": 6, "6": 5, "7 to 84": 55}, "modes_that_carry_the_most_heat": [{"branch": 13, "at": "q = (1/9, 0, 0)", "equivalent_wavevectors": 6, "frequency_cm-1": 63, "speed_km_per_s": 4.5, "lifetime_ps": 88, "percent_of_heat": 3.8}, {"branch": 11, "at": "q = (1/9, 0, 1/3)", "equivalent_wavevectors": 6, "frequency_cm-1": 61, "speed_km_per_s": 3.8, "lifetime_ps": 100, "percent_of_heat": 3.0}, {"branch": 2, "at": "q = (1/9, 0, 0)", "equivalent_wavevectors": 6, "frequency_cm-1": 31, "speed_km_per_s": 2.5, "lifetime_ps": 210, "percent_of_heat": 2.6}, {"branch": 14, "at": "q = (0, 1/9, 1/3)", "equivalent_wavevectors": 6, "frequency_cm-1": 65, "speed_km_per_s": 3.9, "lifetime_ps": 79, "percent_of_heat": 2.5}, {"branch": 2, "at": "q = (0, 1/9, 1/3)", "equivalent_wavevectors": 6, "frequency_cm-1": 32, "speed_km_per_s": 2.5, "lifetime_ps": 200, "percent_of_heat": 2.4}, {"branch": 2, "at": "q = (1/9, 0, 1/3)", "equivalent_wavevectors": 6, "frequency_cm-1": 32, "speed_km_per_s": 2.5, "lifetime_ps": 200, "percent_of_heat": 2.3}, {"branch": 1, "at": "q = (1/9, 0, 1/3)", "equivalent_wavevectors": 6, "frequency_cm-1": 31, "speed_km_per_s": 2.5, "lifetime_ps": 170, "percent_of_heat": 2.2}, {"branch": 1, "at": "q = (0, 1/9, 1/3)", "equivalent_wavevectors": 6, "frequency_cm-1": 31, "speed_km_per_s": 2.5, "lifetime_ps": 170, "percent_of_heat": 2.1}], "heat_capacity_weighted_anharmonic_linewidth_percent_of_frequency": 1.8, "cubic_forces_at_classical_thermal_displacements_percent_of_harmonic": 20, "four_phonon_percent_of_heat_carrying_phonons_scattering": 18, "tunnelling_percent_of_conductivity": 2}, "measured": ["Measured on ZnS (zincblende, F-43m): thermal conductivity 0.26 W/(cm K) (300 K).", "Measured on ZnS (phase not stated): thermal conductivity 27 W/(m K) (grade ZnS(m)).", "Measured on ZnS (zincblende, F-43m): thermal conductivity 0.264 W/(cm K) (273 K)."], "ground_state": {"method": "r²SCAN", "program": "dft", "energy_above_hull_meV_per_atom": 0, "magnetic_order": "none"}, "notes_on_the_results": {"notes": ["The values by direction aren't settled, since the mesh of phonons is too coarse for them.", "The conductivity would be 24% higher without four-phonon scattering, and 1% lower in the relaxation-time approximation.", "The grains' walls are taken to scatter every phonon. The conductivity in grains includes 0.61 W/(m K) of tunnelling, which was calculated again with the walls' scattering added to the modes' widths.", "By the fitted force constants, the lowest optical mode at Γ is 20 cm⁻¹, moving the atoms mostly perpendicular to c, with 68% of its kinetic energy on Zn and 32% on S; and the lowest mode of the waves that double the cell, at A, is 10 cm⁻¹, moving the atoms mostly perpendicular to c, with 67% of its kinetic energy on Zn and 33% on S. Under 40 cm⁻¹ the fit can be off by tens of cm⁻¹, and can hide a weak instability. A mode can be low because its atoms are heavy, so these shares needn't show which atom is held most loosely.", "In its harmonic spectrum, by frozen waves, a mode at Γ or on the zone's boundary is too soft, beside the calculation's noise, to be sure of its frequency or that it's real."]}, "run_times": {"this_property": ["Drawing of randomly displaced supercells: 3 s on 4 vCPUs (AMD EPYC).", "r²SCAN single point, 54 runs: from 18 s (84 atoms, 10 k-points) to 79 s (140 atoms, 12 k-points) on 16 vCPUs, summing to 32 min.", "r²SCAN DFPT permittivity and Born charges with their ground state (28 atoms, 49 k-points, further k-points of its own for the field's response): 68 s on 16 vCPUs (AMD EPYC).", "phono3py and FourPhonon, phonon Boltzmann transport with three-phonon scattering and randomly sampled four-phonon processes, after a fit of force constants to given forces (28 atoms, 243 three-phonon q-points): 18 min on 16 vCPUs (AMD EPYC).", "Together these used 14 vCPU-hours."]}}